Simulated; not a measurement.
{"material": "amorphous SiO₂/largely crystalline HfO₂ with an oxide layer of 50% Ga and 50% Sr", "family": "dipole layers between amorphous silica and largely crystalline hafnia", "design": {"dopant": "Sr", "codopant": "Ga", "share": 50}, "added_cations_1e14_per_cm2": {"Ga": 3.63, "Sr": 3.63}, "method": "Learned potentials made this structure. NEP89 quenched the two films, and PET-MAD relaxed them, and then, with every mass set to 25 u, melted the middle of the stack at 5000 K, held it at 3200 K for 4.5 ps, cooled it to 1400 K in 9 ps and then to 100 K, and relaxed it. r²SCAN at 500 eV (PAW, Γ point, dipole correction) then relaxed it for up to 12 steps, towards 0.12 eV/Å. Atoms tagged 0 stayed where the potentials put them, and those tagged 2 moved as one body. The undoped stacks' and crystalline oxides' values were calculated beforehand in the DFT code, with the same PAW files. A threshold shift is the vacuum step of a blank, which is the same stack with a layer of HfO₂, less this stack's.", "check_against_measurements": "This method missed its check: for six elements, differences between mean shifts were 0.32 V off, where 0.25 was allowed and predicting no change gives 0.44. That supports a large change's direction, and not its size. The other quantities are unchecked. No measured shift was compared for Ga. Measured with Sr alone, in other stacks: the most negative of five caps of unknown dose (Kirsch et al., Applied Physics Letters, 2008), whose shifts were 0.25 to 0.6 V in size (Sivasubramani et al., VLSI Symposium 2007).", "limits": "There is no silicon channel, gate metal or fixed charge, and the layer was put at the interface by hand. The potentials have no explicit long-range electrostatics. PET-MAD's energies favour large dipoles more than r²SCAN's do, so it probably exaggerates differences between layers. The slab's free faces can set its gap. The melt's height is fixed by an assumed volume for each oxide, which the added thickness mostly repeats.", "note": "This is one small glass. Its step scatters from glass to glass by 0.6 to 1.2 V, depending on the layer, so only the mean of many is a prediction. A state's shares are as the DFT code divides it among the atoms, and another division would give other shares.", "zero_of_the_shifts": "The blank only adds HfO₂ to HfO₂, which should shift nothing, yet its vacuum step lies 0.26 ± 0.05 V from that of the stack with no layer, for an unknown cause. So the zero of these shifts is unsure by about that much, and those from the blank were mostly more negative than the measured ones.", "threshold_shift_of_all_cells_V": {"mean": -0.615, "standard_error": 0.08, "cells": 128, "mean_from_the_stack_with_no_layer": -0.35}, "r2SCAN": {"vacuum_step_hafnia_less_silica_eV": -0.838, "slab_gap_eV": 4.367, "highest_filled_state_shares": {"Si": 0.0, "O": 0.96, "Hf": 0.02, "Ga": 0.01, "Sr": 0.0}, "lowest_empty_state_shares": {"Si": 0.0, "O": 0.4, "Hf": 0.57, "Ga": 0.02, "Sr": 0.01}, "threshold_shift_V": -0.567, "largest_force_left_eV_per_angstrom": 0.09, "dopants": {"Ga": {"effective_coordination_number": 4.11, "oxygen_bond_angstrom": 1.876, "share_of_its_oxygens_on_Si": 0.13, "share_of_its_oxygens_on_Hf": 0.87}, "Sr": {"effective_coordination_number": 6.28, "oxygen_bond_angstrom": 2.588, "share_of_its_oxygens_on_Si": 0.41, "share_of_its_oxygens_on_Hf": 0.7}}, "Si_O_Si_bridges": 44, "oxygens_on_one_Si": 8, "O_O_bonds": 0}, "structure_from_the_learned_potentials": {"cell_angstrom": [10.5, 10.5, 28.0], "elements": "Si O Si O O Si Si O Si O O O O Si O Si O O O O Si O Si O O Si Si Si O O O O Si O O Si O O O Si O O O Si O Si O O O O O O O Si Si O O O O O O O Si Si Si O Si O O Si O O O Hf O O O Hf Hf O Hf O O O O O O O O O O Hf O O O Hf O O O Hf O O O O O Hf O O O Hf O Hf O Hf Hf O Hf O O O O O Hf Hf O Hf Hf O O O Hf O Hf Hf O O Hf O O O Hf O Hf Hf O O O O Ga O Sr O Ga Ga O O O Sr Sr Ga Sr O", "tags": "000011000110111111111010000111101010110101001101010011001110000000001100122111212212122122211111112122112221221221221211122211112212211221222111111111111111111111", "positions_angstrom": [[4.75, 7.036, 8.375], [2.42, 5.132, 5.629], [0.911, 1.338, 5.894], [9.968, 1.146, 5.125], [7.914, 0.43, 11.886], [7.432, 5.752, 9.068], [4.015, 5.354, 6.007], [6.361, 6.863, 8.585], [9.177, 10.267, 5.558], [0.025, 8.437, 9.754], [5.314, 0.546, 11.778], [8.077, 5.046, 7.728], [0.214, 3.924, 9.84], [4.132, 0.693, 10.707], [6.677, 4.785, 10.127], [0.483, 8.461, 11.349], [2.726, 4.299, 10.172], [9.932, 7.463, 12.055], [4.523, 0.853, 9.164], [2.34, 8.616, 8.876], [1.513, 4.612, 9.153], [4.184, 5.686, 7.616], [3.058, 8.319, 10.28], [8.884, 2.545, 7.84], [4.571, 6.675, 5.218], [6.017, 2.934, 5.982], [1.333, 4.062, 6.222], [6.537, 0.463, 12.814], [1.994, 7.728, 11.352], [7.568, 6.739, 12.491], [3.464, 9.728, 10.955], [9.097, 10.41, 7.198], [10.115, 3.608, 11.312], [2.568, 8.235, 5.238], [3.013, 1.756, 11.229], [8.727, 3.839, 6.866], [0.5, 2.873, 12.421], [7.021, 1.232, 9.513], [7.56, 3.459, 5.777], [8.818, 6.384, 11.57], [10.188, 4.301, 6.229], [6.97, 4.156, 12.766], [1.618, 2.688, 5.388], [0.97, 7.788, 8.59], [1.207, 6.191, 8.853], [8.294, 1.262, 10.51], [4.386, 8.223, 7.314], [8.756, 2.696, 11.08], [6.209, 0.022, 7.234], [9.56, 0.727, 9.636], [0.701, 8.116, 7.056], [10.209, 9.089, 5.037], [9.516, 4.968, 11.953], [3.341, 3.385, 11.366], [6.171, 10.5, 5.604], [0.667, 1.459, 7.494], [8.602, 6.454, 9.954], [4.95, 3.302, 11.21], [4.246, 7.319, 9.886], [5.818, 1.536, 5.142], [7.659, 10.104, 5.028], [1.819, 3.884, 7.744], [4.148, 8.184, 5.692], [5.887, 1.155, 8.343], [1.2, 8.951, 5.752], [4.926, 4.071, 5.589], [9.696, 1.158, 8.084], [5.078, 9.391, 5.102], [2.906, 3.996, 12.807], [5.952, 4.552, 11.576], [1.77, 10.483, 5.764], [5.759, 2.565, 7.552], [6.626, 7.832, 19.316], [4.263, 2.464, 22.548], [0.262, 9.468, 20.96], [4.488, 4.216, 18.136], [0.322, 0.676, 17.214], [2.531, 0.943, 16.579], [6.929, 7.714, 21.445], [6.588, 0.628, 19.355], [4.265, 5.963, 22.547], [3.12, 0.715, 22.97], [4.107, 1.255, 17.962], [5.562, 7.712, 22.917], [0.201, 4.297, 14.767], [0.265, 5.966, 20.959], [5.513, 9.466, 20.961], [9.257, 2.665, 18.121], [0.31, 4.214, 22.914], [8.039, 2.464, 21.156], [8.041, 5.964, 21.154], [0.63, 2.412, 18.788], [4.935, 5.69, 12.147], [2.232, 9.426, 17.169], [3.028, 4.476, 15.245], [5.574, 6.045, 18.612], [8.595, 0.634, 15.258], [1.553, 0.671, 19.386], [8.369, 4.214, 22.967], [0.515, 6.16, 18.788], [5.51, 2.465, 20.961], [3.121, 7.715, 22.969], [7.039, 9.898, 17.001], [1.74, 7.834, 19.349], [0.26, 2.463, 20.957], [9.514, 2.463, 22.544], [3.118, 4.215, 22.972], [6.814, 4.093, 19.215], [5.56, 4.213, 22.917], [9.517, 9.463, 22.548], [6.819, 2.134, 17.054], [9.514, 5.963, 22.545], [0.313, 0.715, 22.916], [6.154, 0.481, 15.536], [1.678, 4.214, 21.444], [2.791, 9.465, 21.157], [8.73, 0.919, 17.173], [5.513, 5.964, 20.96], [2.007, 5.868, 17.42], [9.784, 5.242, 17.394], [1.245, 4.228, 19.381], [8.371, 0.716, 22.972], [4.265, 9.464, 22.546], [6.928, 0.714, 21.446], [3.234, 7.527, 14.498], [2.602, 7.563, 16.398], [7.247, 5.59, 14.225], [9.88, 7.757, 18.472], [2.788, 2.465, 21.159], [2.792, 5.963, 21.157], [5.581, 2.354, 18.715], [5.561, 0.716, 22.919], [1.677, 0.714, 21.442], [3.877, 5.735, 13.863], [1.978, 2.778, 17.318], [8.04, 9.465, 21.164], [1.68, 7.714, 21.443], [9.05, 10.18, 18.748], [8.371, 7.711, 22.971], [0.312, 7.716, 22.916], [6.927, 4.214, 21.443], [1.958, 1.624, 14.752], [0.463, 9.41, 18.681], [8.01, 4.257, 17.375], [0.746, 7.424, 15.722], [8.756, 6.676, 14.923], [4.271, 7.252, 17.707], [6.529, 9.72, 13.862], [10.259, 5.871, 15.604], [4.19, 0.223, 15.49], [8.851, 2.602, 13.833], [6.446, 1.68, 13.874], [2.974, 4.322, 17.09], [7.367, 9.412, 18.789], [7.914, 4.088, 15.426], [5.466, 5.879, 14.908], [6.932, 5.897, 17.29], [2.666, 10.144, 13.386], [4.132, 9.395, 18.955], [1.617, 3.358, 14.095], [9.017, 8.872, 14.007], [0.526, 9.719, 12.311]]}, "structure_after_r2SCAN": {"cell_angstrom": [10.5, 10.5, 28.0], "elements": "Si O Si O O Si Si O Si O O O O Si O Si O O O O Si O Si O O Si Si Si O O O O Si O O Si O O O Si O O O Si O Si O O O O O O O Si Si O O O O O O O Si Si Si O Si O O Si O O O Hf O O O Hf Hf O Hf O O O O O O O O O O Hf O O O Hf O O O Hf O O O O O Hf O O O Hf O Hf O Hf Hf O Hf O O O O O Hf Hf O Hf Hf O O O Hf O Hf Hf O O Hf O O O Hf O Hf Hf O O O O Ga O Sr O Ga Ga O O O Sr Sr Ga Sr O", "tags": "000011000110111111111010000111101010110101001101010011001110000000001100122111212212122122211111112122112221221221221211122211112212211221222111111111111111111111", "positions_angstrom": [[4.75, 7.036, 8.375], [2.42, 5.132, 5.629], [0.911, 1.338, 5.894], [9.968, 1.146, 5.125], [7.891, 0.456, 11.874], [7.423, 5.746, 9.052], [4.015, 5.354, 6.007], [6.361, 6.863, 8.585], [9.177, 10.267, 5.558], [0.006, 8.432, 9.738], [5.296, 0.529, 11.668], [8.077, 5.046, 7.728], [0.179, 3.952, 9.804], [4.081, 0.683, 10.644], [6.637, 4.768, 10.07], [0.437, 8.44, 11.336], [2.709, 4.324, 10.138], [9.883, 7.451, 12.044], [4.494, 0.834, 9.107], [2.329, 8.627, 8.863], [1.491, 4.622, 9.136], [4.184, 5.686, 7.616], [3.03, 8.312, 10.268], [8.884, 2.545, 7.84], [4.571, 6.675, 5.218], [6.017, 2.934, 5.982], [1.333, 4.062, 6.222], [6.475, 0.453, 12.746], [1.956, 7.707, 11.327], [7.46, 6.738, 12.372], [3.409, 9.727, 10.93], [9.097, 10.41, 7.198], [10.053, 3.622, 11.259], [2.568, 8.235, 5.238], [2.957, 1.75, 11.141], [8.727, 3.839, 6.866], [0.423, 2.868, 12.36], [7.015, 1.21, 9.495], [7.56, 3.459, 5.777], [8.766, 6.386, 11.539], [10.188, 4.301, 6.229], [6.888, 4.16, 12.695], [1.618, 2.688, 5.388], [0.97, 7.788, 8.59], [1.205, 6.196, 8.832], [8.279, 1.261, 10.49], [4.386, 8.223, 7.314], [8.693, 2.728, 10.999], [6.209, 0.022, 7.234], [9.56, 0.73, 9.638], [0.701, 8.116, 7.056], [10.209, 9.089, 5.037], [9.454, 4.967, 11.926], [3.299, 3.365, 11.302], [6.171, 10.5, 5.604], [0.667, 1.459, 7.494], [8.6, 6.445, 9.918], [4.904, 3.282, 11.138], [4.224, 7.322, 9.876], [5.818, 1.536, 5.142], [7.659, 10.104, 5.028], [1.819, 3.884, 7.744], [4.148, 8.184, 5.692], [5.887, 1.155, 8.343], [1.2, 8.951, 5.752], [4.926, 4.071, 5.589], [9.696, 1.158, 8.084], [5.078, 9.391, 5.102], [2.836, 3.969, 12.73], [5.881, 4.547, 11.501], [1.77, 10.483, 5.764], [5.759, 2.565, 7.552], [6.412, 7.857, 19.147], [4.036, 2.48, 22.376], [0.035, 9.484, 20.788], [4.278, 4.245, 17.994], [0.123, 0.703, 17.073], [2.339, 0.962, 16.464], [6.701, 7.73, 21.273], [6.387, 0.646, 19.181], [4.038, 5.979, 22.375], [2.892, 0.731, 22.798], [3.914, 1.289, 17.823], [5.334, 7.729, 22.746], [0.062, 4.289, 14.688], [0.037, 5.982, 20.788], [5.286, 9.483, 20.789], [9.059, 2.704, 17.965], [0.082, 4.23, 22.742], [7.811, 2.48, 20.984], [7.814, 5.981, 20.982], [0.425, 2.439, 18.632], [4.853, 5.68, 12.062], [2.025, 9.436, 17.002], [2.851, 4.533, 15.128], [5.37, 6.064, 18.445], [8.457, 0.68, 15.139], [1.37, 0.699, 19.211], [8.142, 4.231, 22.796], [0.294, 6.19, 18.636], [5.283, 2.482, 20.789], [2.894, 7.732, 22.797], [6.899, 9.897, 16.853], [1.524, 7.849, 19.174], [0.032, 2.48, 20.785], [9.287, 2.48, 22.372], [2.891, 4.231, 22.8], [6.611, 4.116, 19.053], [5.333, 4.23, 22.745], [9.29, 9.48, 22.376], [6.605, 2.144, 16.892], [9.286, 5.98, 22.373], [0.085, 0.732, 22.745], [5.977, 0.505, 15.438], [1.45, 4.231, 21.272], [2.564, 9.482, 20.986], [8.539, 0.95, 17.047], [5.286, 5.98, 20.788], [1.773, 5.891, 17.258], [9.567, 5.274, 17.258], [1.039, 4.254, 19.216], [8.144, 0.733, 22.8], [4.037, 9.481, 22.374], [6.7, 0.731, 21.274], [3.04, 7.556, 14.349], [2.398, 7.58, 16.245], [7.058, 5.642, 14.122], [9.668, 7.797, 18.297], [2.561, 2.482, 20.987], [2.564, 5.98, 20.986], [5.383, 2.384, 18.565], [5.334, 0.732, 22.747], [1.45, 0.73, 21.27], [3.721, 5.762, 13.735], [1.776, 2.806, 17.168], [7.812, 9.481, 20.992], [1.452, 7.731, 21.271], [8.866, 10.219, 18.625], [8.143, 7.728, 22.799], [0.084, 7.732, 22.744], [6.7, 4.231, 21.271], [1.85, 1.635, 14.637], [0.262, 9.437, 18.524], [7.809, 4.284, 17.228], [0.533, 7.467, 15.564], [8.583, 6.682, 14.815], [4.056, 7.259, 17.549], [6.429, 9.715, 13.789], [10.093, 5.874, 15.476], [4.027, 0.192, 15.403], [8.711, 2.652, 13.735], [6.297, 1.686, 13.777], [2.757, 4.356, 16.968], [7.203, 9.42, 18.64], [7.719, 4.118, 15.292], [5.27, 5.923, 14.814], [6.737, 5.928, 17.14], [2.615, 10.087, 13.343], [3.947, 9.422, 18.777], [1.499, 3.371, 14.009], [9.009, 8.903, 14.04], [0.475, 9.704, 12.287]]}, "run_times": ["melt and quench of 2 cells with the learned potential PET-MAD, 64 runs (162 atoms): 2,303 to 5,479 s each on 4 vCPUs (AMD EPYC, Intel Xeon).", "r²SCAN relaxation, 128 runs (162 atoms): 106 to 926 s each on 16 vCPUs (AMD EPYC, Intel Xeon).", "HSE06 single point, 4 runs (162 atoms): 407 to 569 s each on 16 vCPUs (AMD EPYC)."]}